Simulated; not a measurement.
{"formula": "RaOsF6", "space_group": "R-3m", "property": "relaxed structure and formation energy", "method": {"name": "r²SCAN", "program": "dft", "known_error": "On oxides and halides in our tests, it missed measured formation enthalpies by 0.07 eV per atom and volumes by 1% on average."}, "notes": ["A learned potential took the relaxation's first steps, and DFT finished it. No distortion of lower symmetry was looked for, except any that an order of spins or orbitals brings, so the crystal may be unstable against one.", "The values with spin–orbit coupling rest on a further run, with no atom moved and the spins started along c. All the others leave it out.", "The hull is built from a list of measured and predicted phases of these elements, in the same method. Most of those were relaxed by a learned potential and then loosely by DFT, which in a few left the potential's cell as it was.", "In our tests the cohesive energies of 22 transition metals missed by 0.4 eV per atom on average, and a compound carries its elements' errors in proportion.", "The formation energy is relative to bcc Ra, hcp Os and F₂ molecules.", "Our list of phases has no other structure of this formula, so none was compared.", "Nearly all the compounds of Ra from which the hull is built are copies of like elements' compounds, so a missing competing phase is likelier than usual.", "Radium has no stable isotope, so this crystal is radioactive.", "With spin–orbit coupling a gap in r²SCAN is usually too narrow, so it needn't be nearer the real one than the gap without.", "The magnetic orders were compared without spin–orbit coupling, which is strong on Os, and can change which is lowest.", "r²SCAN can choose the wrong magnetic order, or give one to a crystal that really has none."], "caution": "Some of these results are doubtful; see the notes after them.", "values": {"formation_energy_eV_per_atom": -2.807, "energy_above_hull_meV_per_atom": 0, "cohesive_energy_eV_per_atom": 4.66, "band_gap_eV": 0.66, "gap_is_direct": false, "least_direct_gap_eV": 0.71, "density_g_per_cm3": 7.06, "volume_Å3_per_atom": 15.59, "magnetic_order": "ferromagnetic", "kind_of_order_is_decided_in_this_method": false, "net_moment_μB_per_formula_unit": 2.0, "formation_energy_with_spin_orbit_eV_per_atom": -2.803, "band_gap_with_spin_orbit_eV": 0.43, "dimensions_of_bonding": 3, "is_polar": false, "nearest_neighbours_Å": {"Os–F": 1.95, "Ra–F": 2.86}, "neighbours": {"Ra": "12 F (6 at 2.86 and 6 at 2.96 Å)", "Os": "6 F at 1.95 Å [OsF₆ octahedron]", "F": "1 Os at 1.95 Å and 2 Ra at 2.86 and 2.96 Å"}, "shortest_distances_of_other_pairs_Å": {"Ra–Os": 3.66}, "lowest_mixture_of_other_formulas": [{"formula": "RaOs2F12", "space_group": "P1", "share_of_atoms": 0.75, "formation_energy_eV_per_atom": -2.462, "structure_is_by_analogy": true}, {"formula": "RaF2", "space_group": "Fm-3m", "share_of_atoms": 0.225, "formation_energy_eV_per_atom": -4.072}, {"formula": "Os", "share_of_atoms": 0.025}], "energy_above_that_mixture_meV_per_atom": -44}, "structure": {"cell": {"a": 7.683, "c": 7.318}, "sites": [["Ra", "3a", 0, 0, 0], ["Os", "3b", 0, 0, 0.5], ["F", "18h", 0.1184, 0.8816, 0.6568]], "relaxed_in": "r²SCAN", "before_relaxation": {"source": "a guess, made by putting other elements into another crystal's structure, with its cell estimated from like compounds, by learned potentials and a fit to DFT's volumes", "space_group": "R-3m", "cell": {"a": 7.521, "c": 7.346}, "sites": [["Ra", "3a", 0, 0, 0], ["Os", "3b", 0, 0, 0.5], ["F", "18h", 0.1177, 0.8823, 0.6691]]}}, "notes_on_the_results": {"notes": ["Another state ties with parallel spins, which are shown by convention.", "The lowest orders that were compared lie within 1 meV per magnetic atom of each other, so in this method the crystal would order only below about 10 K, if at all, unless other pairs of spins couple more strongly.", "Through its 12 F, Ra shares faces with 2 Os, edges with 6 Ra, and corners with 6 Os. Through its 6 F, Os shares faces with 2 Ra, and corners with 6 Ra.", "The relaxed crystal is itself among the listed phases, one built by analogy with a form of BaOsF₆.", "The magnetic order is undecided, since the lowest states are too close to rank with confidence.", "The gap depends on the order: in r²SCAN and on the same k-points, another state, with opposed spins and no net moment, has a gap that is 0.07 eV wider.", "The band gap is indirect, from the zone-boundary point k = (0.5, 0, 0.5) to the zone-boundary point k = (0.5, 0.5, 0). Both edges of the gap belong to the minority spin. The least direct gap within one spin lies at a point near k = (0.33, 0.04, 0.04). Here k is in the reciprocal axes of the conventional cell.", "Without a U, the gap in r²SCAN of a compound with moments on an open d shell can be several times too narrow.", "By the formula's charges, its Os has four 5d electrons, and in an octahedron spin–orbit coupling usually leaves such an ion with no moment (J = 0). So the real crystal may well have no moments on Os, and no order of them. In our tests K₂OsBr₆ and Ba₂YIrO₆ kept their moments even with the coupling, though both are really non-magnetic (Warzanowski et al., doi:10.1103/PhysRevB.108.125120, 2023; and Hammerath et al., arXiv:1707.06027, 2017)."]}, "run_times": {"relaxation_and_ground_state": ["The learned potential PET-MAD, first guess at the structure, which DFT may not use (8 atoms): 11 s on 4 vCPUs (AMD EPYC).", "r²SCAN single point, 8 runs: from 9 s (8 atoms, 160 k-points, light settings) to 51 s (8 atoms, 432 k-points, spin-polarised) on 4 vCPUs (Intel Xeon), summing to 3.7 min.", "r²SCAN single point, 7 runs (spin-polarised): from 12 s (16 atoms, 80 k-points, light settings) to 51 s (16 atoms, 216 k-points) on 16 vCPUs (Intel Xeon), summing to 3.6 min.", "r²SCAN relaxation (8 atoms, 160 k-points, spin-polarised, 10 steps): 3.5 min on 4 vCPUs (Intel Xeon).", "r²SCAN single point with band energies (8 atoms, 432 k-points, bands at 125 k-points, spin-polarised): 26 s on 16 vCPUs (Intel Xeon).", "r²SCAN single point with band energies, 2 runs (8 atoms, spin-polarised): 28 s (100 k-points, bands at 14 k-points) and 58 s (432 k-points, bands at 21 k-points) on 4 vCPUs (Intel Xeon).", "r²SCAN+SOC single point with band energies (8 atoms, 100 k-points, bands at 14 k-points): 1.8 min on 4 vCPUs (Intel Xeon).", "r²SCAN+SOC single point with band energies (8 atoms, 100 k-points, with a search for the band edges over many further k-points): 61 s on 16 vCPUs (Intel Xeon).", "Together these used 2.1 vCPU-hours."]}}